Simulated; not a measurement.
{"material": "TiAl(101) on C(0001) (graphite structure)", "family": "metal films on ceramics with which they would react", "design": {"metal": "TiAl(101)", "substrate": "graphite(0001)"}, "interface": "TiAl(101) on C(0001) (graphite structure)", "metal_structure": "L1₀", "model": "A clean film on a clean face, at 0 K. It is strained to a common cell with at least six of its atoms to a layer, and never to a smaller one or a multiple of that, even where the two lattices match, so it usually meets the face at many different sites. The work of adhesion is the work to part them, or twice the metal's surface energy if that is less. The contact angle follows from it by the Young–Dupré equation.", "method": "r²SCAN+rVV10 with PAW at 450 eV, in the DFT code. The learned potential PET-MAD searched for the face's reconstruction and the film's placing, and DFT relaxed the lowest that it found, with the ceramic's lower half held and the film's outer layers rigid. There is no dipole correction. The ceramic's surface energy is for a slab 50 Å thick, with four times the layers of the one under the film and all its atoms free, by r²SCAN+rVV10, with its own PAW datasets and a smooth cutoff centred on 450 eV, with a dipole correction and 0.05 eV of smearing. A slab half as thick gives the same within 1%. Each material's crystal, the ceramic's surface energy, the metal's and an insulator's band edges were calculated once beforehand, and aren't among this design's timed runs. The crystals and edges are from the DFT code, and a surface energy whose method isn't given above is from the DFT code.", "check_against_measurements": {"summary": "This method failed its check. On 45 pairs that would react, changes in the work of adhesion were 1.3 J/m² from those of liquid drops, mostly read at second hand, where 0.45 was allowed and predicting none gives 0.94. Under half of the large changes had the right sign. The drops' works were divided by 0.78, for temperature. A real drop lies on the products of its reaction, while this film lies on the unreacted crystal. The angle was not scored, and the height and any barrier are unchecked.", "properties": {}}, "warnings": ["The film is perfectly ordered, and none of its elements is let gather at a face. Its contact angle is only formal."], "caution": "Some of these results are doubtful; see the notes after them.", "work_of_adhesion_J_per_m2": 0.54, "work_to_part_J_per_m2": 0.54, "work_to_part_before_sides_relax_J_per_m2": 1.06, "work_to_part_by_PET_MAD_J_per_m2": -0.03, "given_back_as_sides_relax_J_per_m2": {"film": 0.4, "ceramic": 0.13}, "contact_angle_degrees": 138, "metal_surface_energy_J_per_m2": 2.05, "ceramic_surface_energy_mean_of_both_faces_J_per_m2": 0.22, "first_layer_above_highest_ceramic_atom_angstrom": 2.32, "first_layer_to_nearest_ceramic_atom": {"Al–C": {"least_angstrom": 2.7, "mean_angstrom": 2.76, "film_atoms": 3, "film_atoms_near_the_least": 3, "near_means_within_angstrom": 0.35}, "Ti–C": {"least_angstrom": 2.29, "mean_angstrom": 2.33, "film_atoms": 3, "film_atoms_near_the_least": 3, "near_means_within_angstrom": 0.35}}, "in_the_top_angstrom_of_a_cell_of_the_bare_face": "2 C", "area_angstrom2": 41.8, "film_principal_strains": [0.0103, -0.0046], "angle_as_laid_between_film_shortest_in_plane_bond_and_face_shortest_repeat_degrees": 30.0, "k_mesh": [5, 3, 1], "crystals": ["TiAl is indexed in P4/mmm, with a = 2.806 Å, c = 4.057 Å, as DFT relaxed it. It started from the Materials Project's entry mp-1953, which PET-MAD relaxed first."], "structure_relaxed_by_PET_MAD": {"cell_angstrom": [[4.91, 0.0, 0.0], [0.0, 8.505, 0.0], [0.0, 0.0, 31.466]], "elements": ["C", "C", "C", "C", "C", "C", "C", "C", "C", "C", "C", "C", "C", "C", "C", "C", "C", "C", "C", "C", "C", "C", "C", "C", "C", "C", "C", "C", "C", "C", "C", "C", "C", "C", "C", "C", "C", "C", "C", "C", "C", "C", "C", "C", "C", "C", "C", "C", "C", "C", "C", "C", "C", "C", "C", "C", "C", "C", "C", "C", "C", "C", "C", "C", "Ti", "Ti", "Ti", "Al", "Al", "Al", "Ti", "Ti", "Ti", "Al", "Al", "Al", "Ti", "Ti", "Ti", "Al", "Al", "Al", "Ti", "Ti", "Ti", "Al", "Al", "Al"], "positions_angstrom": [[4.874, 8.488, 5.5], [2.418, 8.488, 5.5], [1.191, 2.109, 5.5], [4.874, 4.235, 5.5], [3.646, 2.109, 5.5], [2.418, 4.235, 5.5], [1.191, 6.362, 5.5], [3.646, 6.362, 5.5], [1.191, 0.692, 5.5], [3.646, 0.692, 5.5], [2.418, 2.818, 5.5], [1.191, 4.944, 5.5], [4.873, 2.818, 5.5], [3.646, 4.944, 5.5], [2.418, 7.07, 5.5], [4.873, 7.07, 5.5], [0.0, 0.0, 9.065], [2.455, 0.0, 9.065], [1.228, 2.126, 9.065], [0.0, 4.252, 9.065], [3.683, 2.126, 9.065], [2.455, 4.252, 9.065], [1.228, 6.378, 9.065], [3.683, 6.378, 9.065], [0.0, 1.418, 9.065], [2.455, 1.418, 9.065], [1.228, 3.544, 9.065], [0.0, 5.67, 9.065], [3.683, 3.544, 9.065], [2.455, 5.67, 9.065], [1.228, 7.796, 9.065], [3.683, 7.796, 9.065], [-0.069, 0.117, 12.923], [2.386, 0.117, 12.922], [1.158, 2.243, 12.924], [-0.069, 4.37, 12.927], [3.613, 2.243, 12.925], [2.386, 4.369, 12.926], [1.158, 6.496, 12.925], [3.613, 6.496, 12.925], [1.158, 0.826, 12.923], [3.613, 0.826, 12.923], [2.386, 2.952, 12.926], [1.158, 5.078, 12.927], [-0.069, 2.952, 12.927], [3.613, 5.078, 12.926], [2.386, 7.204, 12.923], [-0.069, 7.204, 12.924], [0.055, 0.226, 16.546], [2.495, 0.226, 16.502], [1.282, 2.351, 16.461], [0.046, 4.468, 16.585], [3.729, 2.343, 16.65], [2.488, 4.475, 16.479], [1.272, 6.605, 16.472], [3.719, 6.596, 16.591], [0.056, 1.637, 16.541], [2.494, 1.636, 16.496], [1.272, 3.762, 16.467], [0.046, 5.899, 16.587], [3.72, 3.77, 16.582], [2.487, 5.892, 16.48], [1.283, 8.016, 16.464], [3.73, 8.025, 16.657], [9.05, 9.427, 18.801], [9.073, 12.244, 18.928], [9.073, 15.119, 18.933], [6.608, 8.01, 19.208], [6.609, 10.85, 19.209], [6.65, 13.682, 19.197], [5.687, 9.432, 21.34], [5.714, 12.271, 21.366], [5.715, 15.097, 21.366], [8.189, 8.029, 21.311], [8.189, 10.84, 21.31], [8.2, 13.686, 21.323], [7.333, 9.434, 23.658], [7.333, 12.269, 23.658], [7.333, 15.104, 23.658], [9.788, 8.017, 23.658], [9.788, 10.852, 23.658], [9.788, 13.686, 23.658], [8.922, 9.434, 25.966], [8.922, 12.269, 25.966], [8.922, 15.104, 25.966], [6.467, 8.017, 25.966], [6.467, 10.852, 25.966], [6.467, 13.686, 25.966]]}, "structure_relaxed_by_DFT": {"cell_angstrom": [[4.91, 0.0, 0.0], [0.0, 8.505, 0.0], [0.0, 0.0, 31.466]], "elements": ["C", "C", "C", "C", "C", "C", "C", "C", "C", "C", "C", "C", "C", "C", "C", "C", "C", "C", "C", "C", "C", "C", "C", "C", "C", "C", "C", "C", "C", "C", "C", "C", "C", "C", "C", "C", "C", "C", "C", "C", "C", "C", "C", "C", "C", "C", "C", "C", "C", "C", "C", "C", "C", "C", "C", "C", "C", "C", "C", "C", "C", "C", "C", "C", "Ti", "Ti", "Ti", "Al", "Al", "Al", "Ti", "Ti", "Ti", "Al", "Al", "Al", "Ti", "Ti", "Ti", "Al", "Al", "Al", "Ti", "Ti", "Ti", "Al", "Al", "Al"], "positions_angstrom": [[4.874, 8.488, 5.5], [2.418, 8.488, 5.5], [1.191, 2.109, 5.5], [4.874, 4.235, 5.5], [3.646, 2.109, 5.5], [2.418, 4.235, 5.5], [1.191, 6.362, 5.5], [3.646, 6.362, 5.5], [1.191, 0.692, 5.5], [3.646, 0.692, 5.5], [2.418, 2.818, 5.5], [1.191, 4.944, 5.5], [4.873, 2.818, 5.5], [3.646, 4.944, 5.5], [2.418, 7.07, 5.5], [4.873, 7.07, 5.5], [0.0, 0.0, 9.065], [2.455, 0.0, 9.065], [1.228, 2.126, 9.065], [0.0, 4.252, 9.065], [3.683, 2.126, 9.065], [2.455, 4.252, 9.065], [1.228, 6.378, 9.065], [3.683, 6.378, 9.065], [0.0, 1.418, 9.065], [2.455, 1.418, 9.065], [1.228, 3.544, 9.065], [0.0, 5.67, 9.065], [3.683, 3.544, 9.065], [2.455, 5.67, 9.065], [1.228, 7.796, 9.065], [3.683, 7.796, 9.065], [0.028, 0.121, 12.472], [2.483, 0.121, 12.471], [1.255, 2.247, 12.476], [0.028, 4.373, 12.488], [3.71, 2.247, 12.479], [2.483, 4.373, 12.487], [1.255, 6.5, 12.479], [3.71, 6.5, 12.482], [1.255, 0.829, 12.472], [3.71, 0.828, 12.473], [2.483, 2.955, 12.481], [1.255, 5.081, 12.486], [0.028, 2.955, 12.483], [3.71, 5.081, 12.488], [2.483, 7.207, 12.476], [0.028, 7.207, 12.477], [0.218, 0.217, 15.808], [2.664, 0.217, 15.809], [1.441, 2.343, 15.766], [0.211, 4.452, 15.955], [3.896, 2.332, 15.922], [2.662, 4.45, 15.945], [1.438, 6.602, 15.817], [3.892, 6.589, 15.886], [0.218, 1.622, 15.81], [2.664, 1.623, 15.811], [1.438, 3.741, 15.821], [0.211, 5.892, 15.95], [3.892, 3.755, 15.891], [2.661, 5.894, 15.94], [1.44, 8.001, 15.76], [3.896, 8.012, 15.916], [8.833, 9.423, 17.878], [8.862, 12.259, 18.184], [8.863, 15.092, 18.18], [6.425, 8.046, 18.459], [6.425, 10.8, 18.461], [6.428, 13.675, 18.494], [5.498, 9.424, 20.633], [5.576, 12.244, 20.61], [5.575, 15.108, 20.61], [8.003, 8.023, 20.568], [8.003, 10.824, 20.569], [8.027, 13.676, 20.591], [7.161, 9.424, 22.904], [7.161, 12.259, 22.904], [7.161, 15.094, 22.904], [9.616, 8.006, 22.904], [9.616, 10.841, 22.904], [9.616, 13.676, 22.904], [8.75, 9.424, 25.212], [8.75, 12.259, 25.212], [8.75, 15.094, 25.212], [6.295, 8.006, 25.212], [6.295, 10.841, 25.212], [6.295, 13.676, 25.212]]}, "notes_on_the_results": {"warnings": ["The ceramic itself would cleave for less than the work of adhesion, at 0.43 J/m².", "The film lies on a thinner slab than the surface energy is for, and wasn't tried on a thicker one.", "PET-MAD has no long-range dispersion, and widens the gaps between this crystal's layers. The lowest is held 6% too wide. DFT may have stopped before the upper ones closed, so a rise of the whole top layer isn't the film's doing, and the work to part may be a little low.", "By PET-MAD's energies of known phases, these two would react, by 0.38 eV an atom. This is their contact before any new phase has grown."]}, "run_times": ["search of a film's placings with PET-MAD (88 atoms): 51 s on 16 vCPUs (Intel Xeon).", "r²SCAN+rVV10 relaxation of a slab, 5 runs (24 to 88 atoms): 45 to 580 s each on 16 vCPUs (AMD EPYC, Intel Xeon)."]}